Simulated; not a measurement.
{"formula": "W2Ru3Ir3", "space_group": "Pm", "property": "plasma frequency and Fermi velocity", "method": {"name": "r²SCAN", "program": "The DFT code and BoltzTraP2 26.3.1", "known_error": "In our tests on 28 metals, its plasma frequencies missed the measured ones by 13% in the median and were mostly too high, most of all in the magnets Fe and FeSn, at 1.7 and 2.6 times the measured."}, "notes": ["BoltzTraP2 interpolated the bands from 3738 irreducible k-points. The sums over the Fermi surface are at 300 K, without spin–orbit coupling. The plasma frequency is Drude's, unscreened. All electrons are taken to have one mean free path λ, which isn't calculated. Correlations that make electrons heavier are left out."], "structure": {"cell": {"a": 5.466, "b": 4.367, "c": 5.484, "beta": 119.74}, "sites": [["W", "1a", 0, 0, 0], ["W", "1b", 0.3325, 0.5, 0.6722], ["Ru", "1a", 0.5013, 0, 0.0058], ["Ru", "1a", 1, 0, 0.5057], ["Ru", "1b", 0.8356, 0.5, 0.6695], ["Ir", "1a", 0.5024, 0, 0.5039], ["Ir", "1b", 0.3366, 0.5, 0.1701], ["Ir", "1b", 0.8333, 0.5, 0.1703]], "relaxed_in": "r²SCAN", "starting_structure": "a calculated one from the Open Quantum Materials Database"}, "values": {"plasma_frequency_eV": 4.8, "rms_fermi_velocity_1e5_m_per_s": 5.65, "resistivity_times_mean_free_path_1e-16_ohm_m2": 13.0, "lowest_plasma_frequency_eV": 4.76, "highest_plasma_frequency_eV": 4.84, "resistivity_times_mean_free_path_along_best_axis_1e-16_ohm_m2": 12.5, "resistivity_times_mean_free_path_along_worst_axis_1e-16_ohm_m2": 13.4}, "ground_state": {"method": "r²SCAN", "program": "dft", "energy_above_hull_meV_per_atom": 0, "magnetic_order": "none"}, "notes_on_the_results": {"notes": ["The plasma frequency is 4.84 eV at 2° from [101], 4.81 along b and 4.76 along [10−1], with a root mean square of 4.80. On their own k-mesh, these sums have 0.39 states per eV and atom at the Fermi level.", "The resistivity times λ is 12.5 × 10⁻¹⁶ Ω m² at 3° from [101], 13.1 at 3° from [10−1] and 13.4 along b, with a harmonic mean of 13.0."]}, "run_times": {"this_property": ["r²SCAN single point with band energies, 10 runs (8 atoms, 441 k-points): from 14 s (bands at 518 k-points) to 34 s (bands at 1,246 k-points) on 16 vCPUs (AMD EPYC), summing to 3.8 min.", "BoltzTraP2, band interpolation and Boltzmann transport, 3 runs (8 atoms, 9 bands): from 8 s (198 irreducible k-points) to 13 s (1,434 irreducible k-points) on 4 vCPUs (Intel Xeon), summing to 30 s.", "BoltzTraP2, band interpolation and Boltzmann transport (8 atoms, 9 bands, 3,738 irreducible k-points): 40 s on 32 vCPUs (AMD EPYC).", "Together these used 84 vCPU-minutes."]}}